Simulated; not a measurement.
{"formula": "LiHgNpO5", "space_group": "C2/c", "property": "Mössbauer parameters", "of": {"nucleus": "237Np"}, "method": {"name": "r²SCAN", "program": "dft", "known_error": "In our tests its isomer shifts missed 6 measured ones by 6 mm/s on average, of a range of 92."}, "notes": ["The parameters are for atoms at rest. They are calculated with harder PAW data than usual. Velocities are for the γ ray of 59.54 keV. The coupling is eQVzz, for the ground level's tabulated quadrupole moment Q of +3886 mb (Stone, IAEA, INDC(NDS)-0833, 2021).", "The isomer shift is against NpAl₂, from the density at the nucleus by a straight line that is fitted to the measured shifts of 6 sites. So few sites, of which only one is in a metal, make the known error itself unsure. The one of Np(VI) was missed by 16 mm/s when it was left out of the fit. We haven't compared this nucleus's calculated couplings with measured ones.", "Spin–orbit coupling is left out, which can move the gradients at and beside Hg and Np. In our tests it moved some heavy elements' by next to nothing, and Bi's in Bi₂Se₃ by over half.", "The remaining notes are on the crystal's structure and ground state.", "Where empty 5f levels set the gap, that in r²SCAN can be far narrower than a hybrid functional's, and we haven't tested it against measurement.", "With spin–orbit coupling a gap in r²SCAN is usually too narrow, so it needn't be nearer the real one than the gap without."], "values": {"sites": {"Np": {"isomer_shift_mm_per_s": -80, "quadrupole_coupling_mm_per_s": 228.34, "Vzz_1e21_V_per_m2": 117, "asymmetry": 0.12, "Vzz_axis": "towards a neighbouring O"}}}, "structure": {"cell": {"a": 6.449, "b": 10.279, "c": 7.726, "beta": 112}, "sites": [["Li", "4e", 0, 0.0372, 0.25], ["Hg", "4e", 0, 0.4315, 0.25], ["Np", "4c", 0.25, 0.25, 0], ["O", "4e", 0, 0.6835, 0.25], ["O", "8f", 0.0416, 0.1669, 0.0672], ["O", "8f", 0.2312, 0.4285, 0.1346]], "relaxed_in": "r²SCAN", "starting_structure": "a calculated one from the Alexandria database"}, "ground_state": {"method": "r²SCAN", "program": "dft", "energy_above_hull_meV_per_atom": 34, "magnetic_order": "none"}, "run_times": {"this_property": ["r²SCAN single point with electric field gradients (16 atoms, 180 k-points, 800 eV cutoff): 13 s on 16 vCPUs (AMD EPYC)."]}}